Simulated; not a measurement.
{"formula": "Y2S3", "space_group": "P2_1/m", "property": "the gap and the moments in a hybrid functional", "method": {"name": "a hybrid functional, starting from the crystal as relaxed in r²SCAN", "program": "dft", "settings": {"hybrid": "PBE0"}, "run_in": "PBE0", "as_run": ["The DFT code calculated the crystal as relaxed in r²SCAN, with no atom moved, in PBE0, which has 25% exact exchange at every range, with the rest of exchange and correlation from PBE."], "in_general": "Bands and any moments are made self-consistent in the hybrid from the ground state's magnetic order, with atoms held and without spin–orbit coupling. The less a crystal screens, the more exact exchange it needs. In our tests against 125 nonmagnetic solids' measured gaps, HSE06 was mostly nearer where PBE0 gave under 5 eV, which averaged 0.5 too wide. PBE0 was nearer above. Beyond 6.5 eV both fell short. The DFT code gives the levels and the moments, and our own scripts find the band edges among them."}, "notes": ["The DFT code calculated the crystal as relaxed in r²SCAN, with no atom moved, in PBE0, which has 25% exact exchange at every range, with the rest of exchange and correlation from PBE."], "values": {"band_gap_by_PBE0_in_eV": 3.08}, "structure": {"cell": {"a": 10.201, "b": 4.033, "c": 17.646, "beta": 98.63}, "sites": [["Y", "2e", 0.013, 0.25, 0.101], ["Y", "2e", 0.3112, 0.25, 0.4798], ["Y", "2e", 0.3126, 0.25, 0.7796], ["Y", "2e", 0.3757, 0.25, 0.0699], ["Y", "2e", 0.6702, 0.25, 0.7185], ["Y", "2e", 0.9513, 0.25, 0.3852], ["S", "2e", 0.1323, 0.25, 0.9687], ["S", "2e", 0.1816, 0.25, 0.3184], ["S", "2e", 0.2306, 0.25, 0.6273], ["S", "2e", 0.4484, 0.25, 0.9248], ["S", "2e", 0.4928, 0.25, 0.2319], ["S", "2e", 0.5491, 0.25, 0.5757], ["S", "2e", 0.7897, 0.25, 0.8687], ["S", "2e", 0.8619, 0.25, 0.2177], ["S", "2e", 0.8844, 0.25, 0.5327]], "relaxed_in": "r²SCAN", "starting_structure": "a measured one from the Crystallography Open Database"}, "notes_on_the_results": {"notes": ["Band gap (PBE0): 3.08 eV, direct, at Γ. r²SCAN's own gap is 1.87 eV, and direct."]}, "run_times": {"this_calculation": ["PBE0 single point with band energies (30 atoms, 18 k-points, bands at 3 k-points): 54 s on 32 vCPUs (AMD EPYC)."]}}